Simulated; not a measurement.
{"formula": "UCoSbH2", "space_group": "P6_3/mmc", "property": "relaxed structure and formation energy", "method": {"name": "r²SCAN", "program": "dft", "known_error": "On compounds of Pa to Cm in our tests, with or without rVV10, it missed over 50 measured formation enthalpies by 0.07 to 0.08 eV per atom and 147 volumes by 2.2% on average. Its competing phases and elements may have used any of our builds. Put on one zero, their energies agreed within 0.13 meV per atom in nine of ten, but about one magnetic run in fifty ended in another state."}, "notes": ["A learned potential took the relaxation's first steps, and DFT finished it. No distortion of lower symmetry was looked for, except any that an order of spins or orbitals brings, so the crystal may be unstable against one.", "The values with spin–orbit coupling rest on a further run, with no atom moved and the spins started along c. All the others leave it out. With Pa to Cm we haven't tested the coupling's effect on the formation energy against measurement, and it can differ much between functionals and between programs.", "The hull is built from a list of measured and predicted phases of these elements, in the same method. Most of those were relaxed by a learned potential and then loosely by DFT, which in a few left the potential's cell as it was.", "In our tests the cohesive energies of 22 transition metals missed by 0.4 eV per atom on average, and a compound carries its elements' errors in proportion.", "In our tests the cohesive energies of Th to Cm missed by up to 1 eV per atom.", "The states at the Fermi level are averaged over about 0.1 eV.", "The formation energy leaves out zero-point energy, which matters with so much hydrogen.", "Our list of phases has no other structure of this formula, so none was compared.", "A partly filled 5f shell has several states in r²SCAN, and a calculation can end in one that is up to 0.1 eV per atom above the lowest, with another gap and another ranking of the magnetic orders. In our tests, r²SCAN's volumes for metals with moments on uranium ran from 4% too small to 7% too large.", "The moments on uranium are the spins alone, without the orbital moment, which opposes the spin and is usually as large or larger. The real moments on uranium, and their order, may be quite different, and in many such metals they vanish.", "Uranium has no stable isotope, so this crystal is radioactive.", "DFT can miss strong correlation in the 5f bands of uranium, so the real states at the Fermi level may be quite different.", "r²SCAN can give a metal moments that are too large, or that the real one lacks, and can choose the wrong order.", "r²SCAN puts the magnetic metals Cr, Fe and Co too low in energy beside many of their compounds, so this crystal's energy above the hull may be too high."], "values": {"formation_energy_eV_per_atom": -0.4, "energy_above_hull_meV_per_atom": 5, "cohesive_energy_eV_per_atom": 3.88, "band_gap_eV": 0.0, "states_at_fermi_level_per_eV_per_atom": 0.41, "unenhanced_sommerfeld_coefficient_mJ_per_K2_per_mol_of_atoms": 0.97, "density_g_per_cm3": 10.41, "volume_Å3_per_atom": 13.42, "magnetic_order": "antiferromagnetic", "kind_of_order_is_decided_in_this_method": true, "net_moment_μB_per_formula_unit": 0.0, "formation_energy_with_spin_orbit_eV_per_atom": -0.388, "band_gap_with_spin_orbit_eV": 0.0, "states_at_fermi_level_with_spin_orbit_per_eV_per_atom": 0.44, "dimensions_of_bonding": 3, "is_polar": false, "nearest_neighbours_Å": {"Co–H": 1.58, "Co–Sb": 2.47, "U–H": 2.53}, "neighbours": {"U": "6 H at 2.53 Å, 6 Co at 3.25 Å and 6 Sb at 3.25 Å", "Co": "2 H at 1.58 Å (180° apart), 3 Sb at 2.47 Å and 6 U at 3.25 Å", "Sb": "3 Co at 2.47 Å and 6 U at 3.25 Å", "H": "1 Co at 1.58 Å and 3 U at 2.53 Å"}, "lowest_mixture_of_other_formulas": [{"formula": "USbH", "space_group": "P-6m2", "share_of_atoms": 0.48, "formation_energy_eV_per_atom": -0.643, "structure_is_from": "OQMD"}, {"formula": "UCoH6", "space_group": "R-3m", "share_of_atoms": 0.32, "formation_energy_eV_per_atom": -0.278, "structure_is_from": "Alexandria"}, {"formula": "Co", "share_of_atoms": 0.147}, {"formula": "CoSb3", "space_group": "Im-3", "share_of_atoms": 0.053, "formation_energy_eV_per_atom": -0.142, "structure_is_from": "the Materials Project"}], "energy_above_that_mixture_meV_per_atom": 5}, "structure": {"cell": {"a": 4.281, "c": 8.453}, "sites": [["U", "2a", 0, 0, 0], ["Co", "2c", "1/3", "2/3", 0.25], ["Sb", "2d", "1/3", "2/3", 0.75], ["H", "4f", "1/3", "2/3", 0.0628]], "relaxed_in": "r²SCAN", "before_relaxation": {"source": "a calculated one, made by putting other elements into a structure from the Materials Project or the Crystallography Open Database and relaxing it with the learned potential PET-OMat", "space_group": "P6_3/mmc", "cell": {"a": 4.25, "c": 8.459}, "sites": [["U", "2a", 0, 0, 0], ["Co", "2c", "1/3", "2/3", 0.25], ["Sb", "2d", "1/3", "2/3", 0.75], ["H", "4f", "1/3", "2/3", 0.061]]}}, "notes_on_the_results": {"notes": ["Through its 6 H, U shares edges with 6 U. That count leaves out Co and Sb.", "The formation energy is relative to α-U, ferromagnetic fcc Co (lower in r²SCAN than its usual form), rhombohedral Sb and H₂ molecules.", "In its magnetic order, a distortion strains the crystal by up to 1.7% and shifts atoms by up to 0.08 Å, which is averaged out in the structure that is given. Before that averaging, U has 6 H (4 at 2.50 and 2 at 2.58 Å)."]}, "run_times": {"relaxation_and_ground_state": ["r²SCAN single point, 6 runs (10 atoms, spin-polarised): from 42 s (320 k-points, light settings) to 2.4 min (864 k-points) on 4 vCPUs (Intel Xeon), summing to 7.9 min.", "r²SCAN single point, 9 runs (spin-polarised): from 27 s (20 atoms, 192 k-points, light settings) to 8.8 min (40 atoms, 216 k-points) on 16 vCPUs (Intel Xeon), summing to 23 min.", "r²SCAN single point (40 atoms, 80 k-points, spin-polarised, light settings): 12 min on 32 vCPUs (Intel Xeon).", "r²SCAN relaxation, 7 runs (spin-polarised): from 81 s (10 atoms, 405 k-points, 8 steps) to 77 min (40 atoms, 96 k-points, 19 steps) on 16 vCPUs (Intel Xeon), summing to 2.5 h.", "r²SCAN single point (10 atoms, 320 k-points, light settings): 11 s on 4 vCPUs (Intel Xeon).", "r²SCAN single point (40 atoms, 80 k-points, spin-polarised, light settings): 54 s on 16 vCPUs (Intel Xeon).", "r²SCAN single point with band energies (40 atoms, 216 k-points, bands at 114 k-points, spin-polarised): 8.4 min on 16 vCPUs (Intel Xeon).", "r²SCAN single point with density of states (40 atoms, 36 k-points, 288-point k-mesh for the density of states, spin-polarised): 66 s on 16 vCPUs (Intel Xeon).", "r²SCAN+SOC single point with density of states (40 atoms, 36 k-points, 288-point k-mesh for the density of states): 8.1 min on 16 vCPUs (Intel Xeon).", "Together these used 57 vCPU-hours."]}}